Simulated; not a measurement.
{"formula": "Cu2HgGeS4", "space_group": "I-42m", "property": "point defect", "of": {"defect": "Cr on Cu's site"}, "method": {"name": "DD-RSH-CAM supercell at one k-point, with the atoms held where r²SCAN left them after a search in PBEsol, and corrected for its size", "program": "VASP 6.6.1, with our DFT code for the band gap and the permittivities, and pydefect 0.10.1 for the correction", "known_error": "Only four levels of V to Ni in semiconductors were checked, which were 0.5 eV from measured ones on average and up to 1.2."}, "notes": ["Those differ slightly, which adds to the error of any difference between the runs, and can by itself fail a check.", "Charges from +3 to −3 were calculated, in a supercell of 48 atoms whose images lie 10.2 Å apart. There, at one mean-value k-point, away from Γ, VASP relaxed 37 defect structures with PBEsol, and then, with r²SCAN, the best at each charge that the defect held. A relaxation stops, often at its first step in the second functional, once it is predicted to gain under 4 meV more in the first or 8 meV in the second, and that gain is counted. One that runs out of steps may have up to 50 meV left. The size correction (after Kumagai and Oba) uses a static permittivity of 12.3 to 15.0 by axis, from our DFT code's perturbation theory with r²SCAN. That functional gives this crystal a direct gap of only 0.31 eV, so the permittivity is a rough one, from a coarse k-mesh that avoids the points of high symmetry.", "VASP then ran DD-RSH-CAM on four of the defect's structures and on the perfect cell, with the atoms held. Those are the states that were stable in r²SCAN or might become so, and the hybrid hasn't tested any other charge. The valence-band top is the perfect cell's highest level, moved by r²SCAN's step from its k-point to the true top, and the gap of 1.4 eV is DD-RSH-CAM's by our DFT code. These values leave out spin–orbit coupling, which narrows the ground state's gap by 0.03 eV. DD-RSH-CAM's share of exact exchange falls from 100% at short range to 10% at long range, which is the inverse of the crystal's electronic permittivity, and is half way between at 0.4 Å. In our tests DD-RSH-CAM gives Cu₂O its measured gap, but makes those of CuCl, CuBr and CuI 0.5 to 0.8 eV too wide.", "Where Cr has a partly filled d or f shell, its levels are less sure, since its structures and spins are r²SCAN's, and a hybrid too can misplace such a shell.", "Only the nearest neighbours are listed, so longer bonds may be left out.", "The remaining notes are on the crystal's structure and ground state.", "The ground state's two gaps alone don't show whether spin–orbit coupling has inverted the bands.", "r²SCAN puts Cu's and Ag's filled d levels too high, so such a compound's gap is typically 0.6 to 1.1 eV too narrow, and can close."], "caution": "Some of these results are doubtful; see the notes after them.", "values": {"host_band_gap_eV": 1.44, "stable_charges": [1, 0], "further_charges_may_be_stable": true, "transition_levels": [{"charges": "+1/0", "above_valence_band_eV": null, "below_conduction_band_eV": null}]}, "structure": {"cell": {"a": 5.507, "c": 10.492}, "sites": [["Cu", "4d", 0, 0.5, 0.25], ["Hg", "2a", 0, 0, 0], ["Ge", "2b", 0, 0, 0.5], ["S", "8i", 0.2251, 0.2251, 0.365]], "relaxed_in": "r²SCAN", "starting_structure": "a measured one from the Crystallography Open Database"}, "ground_state": {"method": "r²SCAN", "program": "our DFT code", "energy_above_hull_meV_per_atom": 0, "magnetic_order": "none"}, "notes_on_the_results": {"notes": ["As the Fermi level rises through the gap, the defect's charge goes from +1 to 0. (+1/0) isn't settled: at a charge of 0, a further electron may well be held like the one before it, but this method can't show by how much. It isn't known whether the defect can turn negative.", "Counting from the valence-band top, the study from r²SCAN's energies, in HSE06's gap of 1.1 eV, has (+1/0) at 0.93 eV. That puts (+1/0) 0.16 eV below HSE06's conduction-band bottom.", "At a charge of +1, with four unpaired electrons and 96% of the atoms' spin on one Cr, it has 4 S at 2.37 to 2.42 Å, where Cu had 4 S at 2.30 Å.", "In DD-RSH-CAM some of the charge is in a band at a charge of +3 and +2, so those are left out.", "These further numbers aren't settled. By DD-RSH-CAM's own states, at +3, +2, +1 and 0, (+1/0) lies 0.18 eV inside the conduction band."]}, "run_times": {"this_property": ["Our DFT code, r²SCAN DFPT permittivity and Born charges with their ground state (8 atoms, 245 k-points, 10×10×10 k-mesh for the density and further k-points of its own for the field's response): 38 s on 16 vCPUs (AMD EPYC).", "Our DFT code, RPA@r²SCAN dielectric matrix at one q-point with its ground state (8 atoms, 4 k-points, 664 empty bands, 150 eV screening cutoff): 10 s on 16 vCPUs (AMD EPYC).", "Our DFT code, DD-RSH-CAM single point (8 atoms, 5×5×5 k-mesh): 39 s on 16 vCPUs (AMD EPYC).", "Our DFT code, DD-RSH-CAM's screened stand-in single point with band energies (8 atoms, 5×5×5 k-mesh, bands at 2 k-points): 69 s on 16 vCPUs (AMD EPYC).", "Our DFT code, HSE06 single point with band energies (8 atoms, 5×5×5 k-mesh, bands at 2 k-points): 45 s on 16 vCPUs (AMD EPYC).", "Our DFT code, r²SCAN single point with band energies (8 atoms, 147 k-points, bands at 4 k-points): 6 s on 4 vCPUs (AMD EPYC).", "Our DFT code, r²SCAN DFPT permittivity and Born charges with their ground state (8 atoms, 75 k-points): 5.3 min on 4 vCPUs (AMD EPYC).", "Our DFT code, r²SCAN DFPT Γ-point phonons with their ground state (8 atoms, 75 k-points): 6.4 min on 16 vCPUs (AMD EPYC).", "pydefect, finite-size charge corrections, 45 runs: 2 s each on 4 vCPUs (Intel Xeon), summing to 90 s.", "Its runs, timed or not, include those on the perfect crystal, and the semilocal search for the defect's structures."]}}